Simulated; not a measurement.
{"property": "core-level binding energies and their shifts (XPS)", "surface": "bare Ir(111)", "species": "NF3 (nitrogen trifluoride), adsorbed whole. Its N is bonded to 1 Ir of the surface.", "series": ["Core levels after adsorption of fluorinating gases on bare Ir(111), changing the gas", "Core levels after adsorption of the compounds MF3 on bare Ir(111), changing the central atom M", "Core levels after adsorption of NF3 on the close-packed faces of bare metals, changing the metal"], "slab": "The slab was cut from the bulk crystal, with 4 atomic layers. The lowest 2 are held at the bulk's places. Here its cell has 64 Ir, N and 3 F in all, on 1.02 nm², which makes 0.98 of the added species per nm².", "definition": "A binding energy is the energy that takes one electron out of that atom's core shell, with the other electrons relaxed and the nuclei held, as in the main line of an X-ray photoelectron spectrum (XPS). It counts from the Fermi level. For a shift from a gas, the clean face's work function is added. A shift is this line less the other, so that a positive one is a higher binding energy. Its initial-state part is the change in the depth of the shell's Kohn–Sham level without a hole, and its final-state part is the rest, which is negative where the hole is better screened. Satellites, multiplets and vibrations are left out.", "method": "Plane-wave PAW DFT in VASP 6.6.1, in r²SCAN, RPBE and PBEsol, all on that one structure, with a cutoff of 450 eV, real-space projectors, Gaussian smearing of 0.15 eV, a shifted 3×3 mesh, and the Coulomb kernel cut off across the vacuum. The PAW files are Ir, N_GW and F. Each energy is the difference of two self-consistent total energies, with and without the hole (ΔSCF). The hole is spherical and has no spin, and the rest of the core is frozen. The runs have no spin. The electron goes to the Fermi level. Our own classical correction, for a charge and its mirror image with the calculated dipole, takes out the repulsion of the hole's periodic images. Charges are Bader's, from critic2, and count the hole's own. They're only a rough guide to a shift, since a hole makes its atom's basin swell, and the border between two atoms of one element moves easily. So a species' gain of Bader electrons overstates what the hole draws from the slab, most of all where its atom is bonded to the surface. A bond here is a distance within about 0.4 Å of the sum of two covalent radii.", "scale": "The calculation gives only differences, so each functional is made to match one measured line of each element, which no shift depends on: N 1s at 405.52 eV in NH3 gas (as given by Jana and Herbert, 2023); F 1s at 694.31 eV in HF gas (as given by Beach, 1985); Ir 4f7/2 at 60.8 eV from the Fermi level in iridium (as given by the X-Ray Data Booklet).", "known_errors": "Our lab check was on faces of metals, clean and with atoms or small molecules. r²SCAN missed 19 measured shifts of the substrate's own top atoms by 0.07 eV on average, or 20% of their mean size (RPBE by 0.06 eV and PBEsol by 0.06 eV), and by 0.1 at most, and had the right sign in 15 of the 15 of 0.2 eV or more. It missed 34 binding energies by 0.20 eV on average, or 0.05% (RPBE by 0.26 eV and PBEsol by 0.27 eV), and by 0.7 at most. In a change of those from one species or surface to another it missed by 0.29 eV, or 23% of the changes' mean size. That met our own marks. It had no case like this one, with such a species on this sort of substrate, so these values' errors may be larger. On the molecules by which we chose the PAW files, r²SCAN's shifts differed on average from those of all-electron PySCF, whose whole core relaxes, by 0.04 eV for N (1%; 8 molecules; 0.02 eV in the final-state part alone) and 0.03 eV for F (3%; 8 molecules; 0.01 eV in the final-state part alone). No all-electron calculation has tested the frozen core of Ir. In tests on Al, Cu or Ru, a line moved by 0.02 eV on average and 0.07 at most with the holes twice as far apart, at the same coverage (6 holes, in PBEsol); by 0.01 eV on average and 0.02 at most with a finer k-mesh (6 holes, in PBEsol); by 0.04 eV on average and 0.14 at most with a cutoff of 600 eV and exact projectors (6 holes, in r²SCAN). At the top of a tall species the holes' distance moved one by 0.11 eV. No thicker slab of a metal was tested. No shift of a surface species from a free molecule was checked against measurements, and such a one also has the error of the face's vacuum level. The lines are for this coverage, and include the field of the species in the other cells. In three PBEsol tests outside metals, a quarter of the coverage moved a line by 0.14 to 0.37 eV, or 14 to 27% of the species' change to the vacuum level. A line also depends on its structure: bonds 0.02 Å shorter moved one molecule's Hf 4f by 0.22 eV.", "substrate": {"about": "Its own lines are of a hole in a supercell of 64 atoms of the bulk crystal, at the slab's calculated lattice. The scales' crystals have lattices of their own, so even a pure metal's line can differ a little from the one that sets its scale.", "binding_energy_eV": {"Ir 4f7/2": {"r²SCAN": 60.81, "RPBE": 60.81, "PBEsol": 60.81}}, "clean_face's_work_function_eV": {"r²SCAN": 5.56, "RPBE": 5.35, "PBEsol": 5.64}, "work_function_with_the_species_in_r²SCAN_eV": 5.31}, "lines": [{"line": "N 1s", "atom": "N1", "which_is": "N in NF3, bonded to 3 F, and to Ir of the surface", "atoms_like_it_with_itself": 1, "bond_lengths_ang": {"F": [1.4, 1.4, 1.4], "surface Ir": [2.03]}, "height_over_the_clean_face's_outermost_heavy_atom_ang": 2.2, "binding_energy_eV": {"r²SCAN": 405.07, "RPBE": 404.76, "PBEsol": 404.93}, "shifts": [{"from": "free NF3's N bonded to 3 F", "eV": {"r²SCAN": -3.57, "RPBE": -3.77, "PBEsol": -3.56}, "initial-state_part_in_r²SCAN_eV": 1.92, "final-state_part_in_r²SCAN_eV": -5.49}], "in_r²SCAN": {"bader_charge_without_and_with_the_hole_e": [0.73, 0.31], "species'_gain_of_bader_electrons_with_the_hole": 1.03, "correction_for_the_hole's_images_already_included_eV": 0.0}}, {"line": "F 1s", "atom": "F2", "which_is": "F in NF3, bonded to N", "atoms_like_it_with_itself": 3, "bond_lengths_ang": {"N": [1.4]}, "height_over_the_clean_face's_outermost_heavy_atom_ang": 2.8, "binding_energy_eV": {"r²SCAN": 685.7, "RPBE": 685.6, "PBEsol": 685.66}, "shifts": [{"from": "free NF3's F bonded to N", "eV": {"r²SCAN": -3.53, "RPBE": -3.65, "PBEsol": -3.46}, "initial-state_part_in_r²SCAN_eV": 0.8, "final-state_part_in_r²SCAN_eV": -4.33}], "in_r²SCAN": {"bader_charge_without_and_with_the_hole_e": [-0.28, 0.12], "species'_gain_of_bader_electrons_with_the_hole": 0.78, "correction_for_the_hole's_images_already_included_eV": -0.01}}, {"line": "Ir 4f7/2", "atom": "Ir3", "which_is": "surface Ir bonded to 9 Ir, and to N of the species", "atoms_like_it_with_itself": 1, "bond_lengths_ang": {"Ir": "2.74 to 2.79", "species N": [2.03]}, "height_over_the_clean_face's_outermost_heavy_atom_ang": 0.2, "binding_energy_eV": {"r²SCAN": 60.79, "RPBE": 60.77, "PBEsol": 60.78}, "shifts": [{"from": "the substrate's own line", "eV": {"r²SCAN": -0.02, "RPBE": -0.04, "PBEsol": -0.03}, "initial-state_part_in_r²SCAN_eV": -0.15, "final-state_part_in_r²SCAN_eV": 0.13}], "in_r²SCAN": {"bader_charge_without_and_with_the_hole_e": [0.09, -0.06], "correction_for_the_hole's_images_already_included_eV": 0.0}}], "agreement_of_the_functionals": {"shifts_whose_sign_they_agree_on": 2, "shifts_whose_sign_they_disagree_on": 0, "other_shifts_within_0.1_eV_of_zero_in_one_or_more": 1, "their_mean_span": "0.14 eV, or 6% of the shifts' mean size"}, "clean_face's_top_atoms'_binding_energies_in_r²SCAN_eV": ["Ir bonded to 9 Ir, 0.0 Å deep: 60.34", "Ir bonded to 12 Ir, 2.2 Å deep: 60.96"], "structure": {"about": "In Å, with z along the outward normal. The atoms with lines are numbered, and the rest of the species and the slab's nearest atoms follow.", "cell_ang": [[10.844, 0.0, 0.0], [-5.422, 9.391, 0.0], [0.0, 0.0, 20.0]], "atoms": ["N1 0.00 0.00 0.00", "F2 1.20 0.31 0.64", "Ir3 0.00 0.00 -2.03", "F -0.33 -1.20 0.64", "F -0.87 0.89 0.64", "Ir 1.37 -2.37 -2.20", "Ir -1.36 2.37 -2.20", "Ir 2.74 0.00 -2.20", "Ir 1.36 2.37 -2.20", "Ir -1.37 -2.36 -2.20", "Ir -2.73 -0.01 -2.20", "Ir 0.00 -1.55 -4.34", "Ir 1.35 0.78 -4.34", "Ir -1.34 0.78 -4.34"]}, "run_times": ["the ground state of a slab in VASP, in PBEsol and then RPBE and then r²SCAN (68 atoms): 2,655 s on 16 vCPUs (AMD EPYC).", "a core hole of a slab in VASP, in PBEsol and then RPBE and then r²SCAN, 3 runs (68 atoms): 2,283 to 3,558 s each on 16 vCPUs (Intel Xeon)."]}